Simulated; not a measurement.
{"subject": "A step of wet etching: the Si–N bond of Si(NH₂)F₂–N(SiH₃)₂, attacked in water by HF with H₃PO₄, with 3 further water molecules", "context": "The cluster is a free molecule that stands for one site of silicon nitride, with no lattice to hold it. The etchant is met in hot phosphoric acid with a fluoride. Clusters and etchants are crossed systematically, so this needn't be a workable etch, and one step's rate isn't a film's etch rate.", "cluster_smiles": "N[Si:1](F)(F)[N:2]([SiH3])[SiH3]", "etchant_smiles": "[FH:3].OP(O)(O)=O", "numbered_atoms": "1 is the centre, 2 leaves it, and 3 or an atom like it attacks. Protons on N, O, S and halogens are free to move, so the names are of the starting forms.", "total_charge": 0, "method": {"search": "A learned potential (OrbMol-v2), with a correction for the solvent that we fitted to DFT, searched at random for the complexes, intermediates and saddles, with protons passing directly or by way of the other molecules. It kept only paths on which the named etchant breaks the named bond, though a water may bind the centre too, and which leave the cluster's other bonds whole. So an attack by another of the molecules, on another bond or on a capping group may be faster. Most of that search ran on a quicker network that we taught to copy the potential, which then refined the lowest. All structures are closed shells, so no path by way of radicals, or of the solid's own electrons and holes, was searched.", "structures_and_vibrations": "B3LYP-D4 in PySCF, in a C-PCM continuum of water with SMD's radii (but at least 2 Å for metals), then converged the lowest candidates, followed each saddle downhill to both its ends by relaxations in short steps, and gave the vibrations, by differences of its forces. Its basis is def2-SVP on H to F, and def2-TZVP on heavier atoms without the main groups' f functions, with diffuse functions on N, chalcogens and halogens. Every structure, vibration and energy here is from DFT or beyond. ", "energies": "Final energies are single points by PySCF, in the def2-TZVPD basis with density fitting, in SMD's continuum of water at 25 °C, with SMD18's radii for Br and I and at least 2 Å for each metal. Elements past Kr have def2's scalar-relativistic core potentials, and there is no other relativity, no spin–orbit coupling and no counterpoise correction. The second continuum is C-PCM, with 1.2 times the van der Waals radii (1.32 Å for H, and at least 2.4 Å for metals) and no surface tensions. The values in a vacuum are on the same structures. There most ions with two or more negative charges don't bind their last electrons, which only the basis holds in. CCSD(T) is a composite estimate of its basis limit in a vacuum, with ωB97M-V's solvation energy added: Hartree–Fock in quadruple zeta, MP2's correlation extrapolated from triple and quadruple zeta (both by PySCF), and Psi4's DLPNO-CCSD(T) less its local MP2 in triple zeta, with its normal cut-offs, but for a tight one on pairs and looser ones on triples. The bases are jun-cc-pV(n+d)Z for H, B to F and Al to Cl, cc-pwCVnZ for the d block, and aug-cc-pwCVnZ less its highest diffuse shell for the heavier p block, with core potentials from Cu on. The d block's outer cores and the heavier p block's d shells are correlated, and other cores are frozen. On 14 small reactions of ours, the local approximation was 0.014 eV (0.6% of their mean size) from canonical CCSD(T) on average, and at most 0.04 eV (3%), and bound every complex a little too weakly.", "charges_and_bond_orders": "Charges, Wiberg's bond orders (both in intrinsic atomic orbitals) and frontier levels are ωB97M-V's in SMD. Atoms are numbered by their lines in that point's own structure, and angles are in degrees.", "free_energies": "A free energy adds to each method's energy the zero-point and thermal terms of a rigid rotor and harmonic oscillator, with Grimme's free-rotor entropy for soft modes, at 1 mol/L. Each state is the lowest arrangement that was found for it, with no symmetry number or entropy of conformers, so values are for one bond. Changes of conformer and of hydrogen bonds, the moves of protons away from an intermediate's centre or within the reactants' and products' complexes, and a metal's uptake of water are all taken to be fast.", "barriers_and_rates": "The barrier is the largest rise in free energy along the path, from the separate reactants, their complex, or any intermediate that is reached before that rise's top. B3LYP-D4, with estimated thermal terms, judges which minima off the path are so reached. But where such a minimum seemed deep enough to raise the barrier, and its way in lay within about 30 kJ/mol of that top, ωB97M-V at 25 °C settles it for all methods. Every method's barrier is along the path that is lowest by ωB97M-V, which needn't be its own lowest. Rates are Eyring's, with no tunnelling or recrossing. The continuum is that of pure water at 25 °C at every temperature, which is a rough stand-in for a hot or concentrated bath, and its own entropy is counted in the energy. Bringing molecules together costs a gas's entropy here, so a barrier from the separate reactants probably grows too fast with temperature, by roughly 15 kJ/mol in 100 K, and these rates give no reliable activation energy. One sort of minimum off the path doesn't count towards the barrier: one with another of the molecules on its centre, if breaking the named bond from there was found to be clearly easier than returning to the path."}, "known_errors": "These calculations missed their check against measurements, in every method. On 31 measured rates of molecules in water, ωB97M-V's barriers are 13 kJ/mol (17%) off on average, which is over a hundredfold in rate. It orders 49 of 53 clearly different pairs of molecules' rates rightly, but its differences are about as far off as the measured ones are large. Against 19 etch rates of Si, Ge and their compounds, each taken as one site's barrier, it's 27 kJ/mol (30%) off, and orders only 16 of 21 clear pairs rightly, so it doesn't predict selectivities. Its 22 activation energies are 30 kJ/mol (51%) too low on average. No molecule tested an oxidation, fluoride's attack on Si, or any bond of Si or Ge but Si–O, and nothing tested HfO₂, ZrO₂, a low-k film or any III–V compound but AlN. For Si–N bonds, ωB97M-V's barriers are 38 kJ/mol (40%) too low on average against six etch rates of silicon nitride, and they wrongly make it faster than silica in dilute HF. In our own tests, three new searches in place of the one, with an earlier and less thorough way of following them up, moved 102 barriers by 4 kJ/mol (6%) on average, 13 of them by over 10, and by at most 26. Converging and vibrating the structures again in a triple-zeta basis on every atom moved 21 smaller cases' barriers by 1.2 kJ/mol (1.4%) on average, and by at most 4. The forces leave out the grid's response. Adding it, on a finer grid, moved 34 structures' free energies by 0.3 kJ/mol on average (0.4% of a typical barrier), and by at most 3.", "separate_reactants": {"about": "The zero of every level is the cluster alone at 1 mol/L, and the etchant together with its waters at 1 mol/L, each in the continuum. That leaves out the coming together of HF and H₃PO₄ from a dilute bath, whose free energy is +3 kJ/mol by ωB97M-V at 1 mol/L, from three waters round each.", "cluster": {"centre": "Si2", "centre's_charge": 1.95, "centre's_neighbours": [{"atoms": "Si2–N5", "group": "N(Si)(Si), which leaves", "length_ang": 1.698, "bond_order": 0.79, "charge": -1.35, "hydrogen_bonds_accepted": 0}, {"atoms": "Si2–N1", "group": "NH₂", "length_ang": 1.677, "bond_order": 0.87, "charge": -1.05, "hydrogen_bonds_accepted": 0, "angle_from_the_leaving_atom": 112}, {"atoms": "Si2–F3", "group": "F", "length_ang": 1.615, "bond_order": 0.62, "charge": -0.58, "hydrogen_bonds_accepted": 0, "angle_from_the_leaving_atom": 108}, {"atoms": "Si2–F4", "group": "F", "length_ang": 1.611, "bond_order": 0.63, "charge": -0.58, "hydrogen_bonds_accepted": 0, "angle_from_the_leaving_atom": 113}], "highest_filled_eV": -10.214, "lowest_empty_eV": 0.811}, "etchant_with_its_waters": {"molecules": "H₃PO₄ + HF + 3 H₂O", "highest_filled_eV": -11.449}}, "mechanism": "associative: the centre takes a new group, and the bond breaks afterwards", "lowest_path_found": [{"point": "the reactants' complex", "molecules": "Si₃H₉N₂F₂⁺ + H₂PO₄⁻ + HF + 3 H₂O", "free_energy_at_25_C_kJ_per_mol": {"ωB97M-V": 27.4, "PBE0-D3(BJ)": 19.4, "r²SCAN-D4": 18.4, "LC-ωPBE-D3(BJ)": 21.7, "ωB97M-V in C-PCM": 32.2}, "energy_without_thermal_terms_by_ωB97M-V_kJ_per_mol": -37.7, "centre": "Si2", "centre's_charge": 2.01, "centre's_neighbours": [{"atoms": "Si2–N5", "group": "N(Si)(Si), which leaves", "length_ang": 1.669, "bond_order": 0.87, "charge": -1.34, "hydrogen_bonds_accepted": 0}, {"atoms": "Si2–N1", "group": "NH₃", "length_ang": 1.779, "bond_order": 0.61, "charge": -0.84, "hydrogen_bonds_accepted": 0, "angle_from_the_leaving_atom": 114}, {"atoms": "Si2–F3", "group": "F", "length_ang": 1.591, "bond_order": 0.67, "charge": -0.56, "hydrogen_bonds_accepted": 0, "angle_from_the_leaving_atom": 111}, {"atoms": "Si2–F4", "group": "F", "length_ang": 1.589, "bond_order": 0.67, "charge": -0.56, "hydrogen_bonds_accepted": 0, "angle_from_the_leaving_atom": 114}]}, {"point": "held point 1", "what": "No lower saddle was found for this part, in which Si2–F8 forms. In its place this is the structure relaxed with Si2–F8 held apart, from which DFT falls to the bonded side when it's let go.", "force_left_on_that_bond_eV_per_ang": 0.09, "free_energy_at_25_C_kJ_per_mol": {"ωB97M-V": 26.8, "PBE0-D3(BJ)": 20.4, "r²SCAN-D4": 16.9, "LC-ωPBE-D3(BJ)": 21.9, "ωB97M-V in C-PCM": 34.6}, "energy_without_thermal_terms_by_ωB97M-V_kJ_per_mol": -32.6, "note": "By ωB97M-V, with the thermal terms, it lies under a neighbouring minimum, and so is no barrier from that side.", "centre": "Si2", "centre's_charge": 2.0, "centre's_neighbours": [{"atoms": "Si2–N5", "group": "N(Si)(Si), which leaves", "length_ang": 1.672, "bond_order": 0.86, "charge": -1.34, "hydrogen_bonds_accepted": 0}, {"atoms": "Si2–N1", "group": "NH₃", "length_ang": 1.783, "bond_order": 0.62, "charge": -0.84, "hydrogen_bonds_accepted": 0, "angle_from_the_leaving_atom": 114}, {"atoms": "Si2–F3", "group": "F", "length_ang": 1.597, "bond_order": 0.65, "charge": -0.56, "hydrogen_bonds_accepted": 0, "angle_from_the_leaving_atom": 112}, {"atoms": "Si2–F4", "group": "F", "length_ang": 1.587, "bond_order": 0.68, "charge": -0.55, "hydrogen_bonds_accepted": 0, "angle_from_the_leaving_atom": 114}, {"atoms": "Si2–F8", "group": "F", "length_ang": 3.277, "bond_order": 0, "charge": -0.63, "hydrogen_bonds_accepted": 2, "angle_from_the_leaving_atom": 77}]}, {"point": "intermediate 1", "what": "an adduct", "molecules": "Si₃H₉N₂F₃ + H₃PO₄ + 3 H₂O", "free_energy_at_25_C_kJ_per_mol": {"ωB97M-V": -31.6, "PBE0-D3(BJ)": -28.3, "r²SCAN-D4": -32.0, "LC-ωPBE-D3(BJ)": -31.5, "ωB97M-V in C-PCM": -13.7}, "energy_without_thermal_terms_by_ωB97M-V_kJ_per_mol": -107.5, "centre": "Si2", "centre's_charge": 1.96, "centre's_neighbours": [{"atoms": "Si2–N5", "group": "N(Si)(Si), which leaves", "length_ang": 1.725, "bond_order": 0.78, "charge": -1.32, "hydrogen_bonds_accepted": 0}, {"atoms": "Si2–N1", "group": "NH₃", "length_ang": 1.857, "bond_order": 0.53, "charge": -0.78, "hydrogen_bonds_accepted": 0, "angle_from_the_leaving_atom": 121}, {"atoms": "Si2–F3", "group": "F", "length_ang": 1.691, "bond_order": 0.51, "charge": -0.62, "hydrogen_bonds_accepted": 0, "angle_from_the_leaving_atom": 93}, {"atoms": "Si2–F4", "group": "F", "length_ang": 1.628, "bond_order": 0.62, "charge": -0.58, "hydrogen_bonds_accepted": 0, "angle_from_the_leaving_atom": 124}, {"atoms": "Si2–F8", "group": "F", "length_ang": 1.72, "bond_order": 0.47, "charge": -0.6, "hydrogen_bonds_accepted": 1, "angle_from_the_leaving_atom": 92}], "imaginary_modes_counted_as_real_per_cm": ["30i"]}, {"point": "saddle 1", "what": "Between the two ends of its descents, Si2–O16 forms.", "unstable_mode_per_cm": "62i", "that_mode_mostly_changes": ["Si2–O16"], "free_energy_at_25_C_kJ_per_mol": {"ωB97M-V": -5.1, "PBE0-D3(BJ)": -0.6, "r²SCAN-D4": -13.0, "LC-ωPBE-D3(BJ)": -2.8, "ωB97M-V in C-PCM": 6.8}, "energy_without_thermal_terms_by_ωB97M-V_kJ_per_mol": -86.5, "centre": "Si2", "centre's_charge": 1.93, "centre's_neighbours": [{"atoms": "Si2–N5", "group": "N(Si)(Si), which leaves", "length_ang": 1.728, "bond_order": 0.72, "charge": -1.34, "hydrogen_bonds_accepted": 0}, {"atoms": "Si2–N1", "group": "NH₃", "length_ang": 1.898, "bond_order": 0.52, "charge": -0.77, "hydrogen_bonds_accepted": 0, "angle_from_the_leaving_atom": 105}, {"atoms": "Si2–F3", "group": "F", "length_ang": 1.665, "bond_order": 0.55, "charge": -0.61, "hydrogen_bonds_accepted": 0, "angle_from_the_leaving_atom": 101}, {"atoms": "Si2–F4", "group": "F", "length_ang": 1.693, "bond_order": 0.51, "charge": -0.59, "hydrogen_bonds_accepted": 1, "angle_from_the_leaving_atom": 99}, {"atoms": "Si2–F8", "group": "F", "length_ang": 1.662, "bond_order": 0.57, "charge": -0.57, "hydrogen_bonds_accepted": 1, "angle_from_the_leaving_atom": 109}, {"atoms": "Si2–O16", "group": "OH₂", "length_ang": 2.957, "bond_order": 0.06, "charge": -0.72, "hydrogen_bonds_accepted": 1, "angle_from_the_leaving_atom": 178}]}, {"point": "intermediate 2", "what": "an adduct", "molecules": "Si₃H₁₁N₂OF₃ + H₃PO₄ + 2 H₂O", "free_energy_at_25_C_kJ_per_mol": {"ωB97M-V": -44.3, "PBE0-D3(BJ)": -38.0, "r²SCAN-D4": -51.9, "LC-ωPBE-D3(BJ)": -47.3, "ωB97M-V in C-PCM": -38.1}, "energy_without_thermal_terms_by_ωB97M-V_kJ_per_mol": -121.5, "centre": "Si2", "centre's_charge": 1.89, "centre's_neighbours": [{"atoms": "Si2–N5", "group": "N(Si)(Si), which leaves", "length_ang": 1.843, "bond_order": 0.6, "charge": -1.28, "hydrogen_bonds_accepted": 1}, {"atoms": "Si2–N1", "group": "NH₃", "length_ang": 1.948, "bond_order": 0.46, "charge": -0.75, "hydrogen_bonds_accepted": 0, "angle_from_the_leaving_atom": 180}, {"atoms": "Si2–F3", "group": "F", "length_ang": 1.683, "bond_order": 0.52, "charge": -0.62, "hydrogen_bonds_accepted": 0, "angle_from_the_leaving_atom": 94}, {"atoms": "Si2–F4", "group": "F", "length_ang": 1.688, "bond_order": 0.51, "charge": -0.62, "hydrogen_bonds_accepted": 0, "angle_from_the_leaving_atom": 93}, {"atoms": "Si2–F8", "group": "F", "length_ang": 1.697, "bond_order": 0.49, "charge": -0.61, "hydrogen_bonds_accepted": 1, "angle_from_the_leaving_atom": 93}, {"atoms": "Si2–O16", "group": "OH₂", "length_ang": 1.879, "bond_order": 0.41, "charge": -0.7, "hydrogen_bonds_accepted": 0, "angle_from_the_leaving_atom": 93}], "imaginary_modes_counted_as_real_per_cm": ["113i"]}, {"point": "saddle 2", "what": "Between the two ends of its descents, H25 moves from O13 to N5 and H33 moves from O16 to O11.", "unstable_mode_per_cm": "567i", "that_mode_mostly_changes": ["N5–H25", "O13–H25"], "free_energy_at_25_C_kJ_per_mol": {"ωB97M-V": -47.7, "PBE0-D3(BJ)": -43.7, "r²SCAN-D4": -59.3, "LC-ωPBE-D3(BJ)": -52.8, "ωB97M-V in C-PCM": -40.7}, "energy_without_thermal_terms_by_ωB97M-V_kJ_per_mol": -117.0, "note": "By ωB97M-V, with the thermal terms, it lies under a neighbouring minimum, and so is no barrier from that side.", "centre": "Si2", "centre's_charge": 1.9, "centre's_neighbours": [{"atoms": "Si2–N5", "group": "N(Si)(Si), which leaves", "length_ang": 1.866, "bond_order": 0.57, "charge": -1.24, "hydrogen_bonds_accepted": 1}, {"atoms": "Si2–N1", "group": "NH₃", "length_ang": 1.94, "bond_order": 0.47, "charge": -0.75, "hydrogen_bonds_accepted": 0, "angle_from_the_leaving_atom": 180}, {"atoms": "Si2–F3", "group": "F", "length_ang": 1.682, "bond_order": 0.52, "charge": -0.62, "hydrogen_bonds_accepted": 0, "angle_from_the_leaving_atom": 93}, {"atoms": "Si2–F4", "group": "F", "length_ang": 1.685, "bond_order": 0.51, "charge": -0.62, "hydrogen_bonds_accepted": 0, "angle_from_the_leaving_atom": 93}, {"atoms": "Si2–F8", "group": "F", "length_ang": 1.694, "bond_order": 0.49, "charge": -0.61, "hydrogen_bonds_accepted": 1, "angle_from_the_leaving_atom": 92}, {"atoms": "Si2–O16", "group": "OH₂", "length_ang": 1.862, "bond_order": 0.42, "charge": -0.71, "hydrogen_bonds_accepted": 0, "angle_from_the_leaving_atom": 93}], "other_changing_bonds": [{"atoms": "N5–H25", "length_ang": 1.419, "bond_order": 0.31}, {"atoms": "O11–H33", "length_ang": 1.453, "bond_order": 0.22}, {"atoms": "O13–H25", "length_ang": 1.127, "bond_order": 0.51}, {"atoms": "O16–H33", "length_ang": 1.044, "bond_order": 0.6}]}, {"point": "intermediate 3", "what": "an adduct", "molecules": "Si₃H₁₁N₂OF₃ + H₃PO₄ + 2 H₂O", "free_energy_at_25_C_kJ_per_mol": {"ωB97M-V": -69.9, "PBE0-D3(BJ)": -61.6, "r²SCAN-D4": -73.9, "LC-ωPBE-D3(BJ)": -71.9, "ωB97M-V in C-PCM": -65.1}, "energy_without_thermal_terms_by_ωB97M-V_kJ_per_mol": -153.6, "centre": "Si2", "centre's_charge": 1.91, "centre's_neighbours": [{"atoms": "Si2–N5", "group": "NH(Si)(Si), which leaves", "length_ang": 1.973, "bond_order": 0.45, "charge": -1.08, "hydrogen_bonds_accepted": 0}, {"atoms": "Si2–N1", "group": "NH₃", "length_ang": 1.922, "bond_order": 0.47, "charge": -0.76, "hydrogen_bonds_accepted": 0, "angle_from_the_leaving_atom": 177}, {"atoms": "Si2–F3", "group": "F", "length_ang": 1.692, "bond_order": 0.51, "charge": -0.62, "hydrogen_bonds_accepted": 0, "angle_from_the_leaving_atom": 88}, {"atoms": "Si2–F4", "group": "F", "length_ang": 1.689, "bond_order": 0.51, "charge": -0.62, "hydrogen_bonds_accepted": 0, "angle_from_the_leaving_atom": 91}, {"atoms": "Si2–F8", "group": "F", "length_ang": 1.707, "bond_order": 0.48, "charge": -0.6, "hydrogen_bonds_accepted": 1, "angle_from_the_leaving_atom": 89}, {"atoms": "Si2–O16", "group": "OH", "length_ang": 1.74, "bond_order": 0.57, "charge": -0.86, "hydrogen_bonds_accepted": 1, "angle_from_the_leaving_atom": 92}]}, {"point": "saddle 3", "what": "Between the two ends of its descents, Si2–N5 breaks.", "unstable_mode_per_cm": "54i", "that_mode_mostly_changes": ["Si2–N5"], "free_energy_at_25_C_kJ_per_mol": {"ωB97M-V": -43.9, "PBE0-D3(BJ)": -35.4, "r²SCAN-D4": -46.7, "LC-ωPBE-D3(BJ)": -42.9, "ωB97M-V in C-PCM": -30.4}, "energy_without_thermal_terms_by_ωB97M-V_kJ_per_mol": -117.1, "centre": "Si2", "centre's_charge": 2.0, "centre's_neighbours": [{"atoms": "Si2–N5", "group": "NH(Si)(Si), which leaves", "length_ang": 3.165, "bond_order": 0.03, "charge": -1.18, "hydrogen_bonds_accepted": 0}, {"atoms": "Si2–N1", "group": "NH₃", "length_ang": 1.897, "bond_order": 0.5, "charge": -0.76, "hydrogen_bonds_accepted": 0, "angle_from_the_leaving_atom": 75}, {"atoms": "Si2–F3", "group": "F", "length_ang": 1.621, "bond_order": 0.61, "charge": -0.6, "hydrogen_bonds_accepted": 0, "angle_from_the_leaving_atom": 173}, {"atoms": "Si2–F4", "group": "F", "length_ang": 1.673, "bond_order": 0.54, "charge": -0.62, "hydrogen_bonds_accepted": 0, "angle_from_the_leaving_atom": 77}, {"atoms": "Si2–F8", "group": "F", "length_ang": 1.665, "bond_order": 0.54, "charge": -0.63, "hydrogen_bonds_accepted": 0, "angle_from_the_leaving_atom": 87}, {"atoms": "Si2–O16", "group": "OH", "length_ang": 1.667, "bond_order": 0.71, "charge": -0.85, "hydrogen_bonds_accepted": 1, "angle_from_the_leaving_atom": 74}]}, {"point": "the products' complex", "molecules": "SiH₄NOF₃ + H₃PO₄ + Si₂H₇N + 2 H₂O", "free_energy_at_25_C_kJ_per_mol": {"ωB97M-V": -68.1, "PBE0-D3(BJ)": -65.0, "r²SCAN-D4": -77.8, "LC-ωPBE-D3(BJ)": -65.6, "ωB97M-V in C-PCM": -58.9}, "energy_without_thermal_terms_by_ωB97M-V_kJ_per_mol": -142.3, "centre": "Si2", "centre's_charge": 2.01, "centre's_neighbours": [{"atoms": "Si2–N5", "group": "NH(Si)(Si), which leaves", "length_ang": 4.697, "bond_order": 0, "charge": -1.15, "hydrogen_bonds_accepted": 1}, {"atoms": "Si2–N1", "group": "NH₃", "length_ang": 1.933, "bond_order": 0.46, "charge": -0.77, "hydrogen_bonds_accepted": 0}, {"atoms": "Si2–F3", "group": "F", "length_ang": 1.688, "bond_order": 0.53, "charge": -0.59, "hydrogen_bonds_accepted": 1}, {"atoms": "Si2–F4", "group": "F", "length_ang": 1.628, "bond_order": 0.6, "charge": -0.6, "hydrogen_bonds_accepted": 0}, {"atoms": "Si2–F8", "group": "F", "length_ang": 1.626, "bond_order": 0.6, "charge": -0.59, "hydrogen_bonds_accepted": 0}, {"atoms": "Si2–O16", "group": "OH", "length_ang": 1.64, "bond_order": 0.74, "charge": -0.89, "hydrogen_bonds_accepted": 1}]}], "barrier": {"at_25_C_kJ_per_mol": {"ωB97M-V": 27.4, "PBE0-D3(BJ)": 27.7, "r²SCAN-D4": 27.2, "LC-ωPBE-D3(BJ)": 29.0, "ωB97M-V in C-PCM": 34.6}, "range_over_the_methods_kJ_per_mol": 7.4, "that_range_as_percent_of_ωB97M-V's_barrier": 27, "by_ωB97M-V_it_runs": "from the separate reactants to the reactants' complex", "its_parts_by_ωB97M-V_kJ_per_mol": {"energy_in_a_vacuum": -55.5, "the_continuum": 17.8, "zero_point_energy": 10.0, "thermal_enthalpy": 0.6, "minus_T_times_entropy": 54.5}, "the_same_rise_by_the_structures'_B3LYP-D4_kJ_per_mol": 18.2}, "rates": [{"celsius": 25, "barrier_by_ωB97M-V_kJ_per_mol": 27.4, "log10_of_the_rate_per_second_with_1_mol_per_L_of_etchant_with_its_parts_together": {"ωB97M-V": 8.0, "PBE0-D3(BJ)": 7.9, "r²SCAN-D4": 8.0, "LC-ωPBE-D3(BJ)": 7.7, "ωB97M-V in C-PCM": 6.7}}, {"celsius": 80, "barrier_by_ωB97M-V_kJ_per_mol": 38.1, "log10_of_the_rate_per_second_with_1_mol_per_L_of_etchant_with_its_parts_together": {"ωB97M-V": 7.2, "PBE0-D3(BJ)": 8.3, "r²SCAN-D4": 8.6, "LC-ωPBE-D3(BJ)": 8.0, "ωB97M-V in C-PCM": 6.1}}, {"celsius": 160, "barrier_by_ωB97M-V_kJ_per_mol": 53.7, "log10_of_the_rate_per_second_with_1_mol_per_L_of_etchant_with_its_parts_together": {"ωB97M-V": 6.5, "PBE0-D3(BJ)": 7.3, "r²SCAN-D4": 7.6, "LC-ωPBE-D3(BJ)": 7.1, "ωB97M-V in C-PCM": 5.6}}], "other_minima": [{"point": "intermediate 4", "what": "an adduct", "molecules": "Si₃H₁₂N₂OF₃⁺ + H₂PO₄⁻ + 2 H₂O", "free_energy_at_25_C_kJ_per_mol": {"ωB97M-V": -66.8, "PBE0-D3(BJ)": -57.5, "r²SCAN-D4": -70.5, "LC-ωPBE-D3(BJ)": -70.1, "ωB97M-V in C-PCM": -54.3}, "energy_without_thermal_terms_by_ωB97M-V_kJ_per_mol": -147.6, "centre": "Si2", "centre's_charge": 1.91, "centre's_neighbours": [{"atoms": "Si2–N5", "group": "NH(Si)(Si), which leaves", "length_ang": 1.939, "bond_order": 0.48, "charge": -1.1, "hydrogen_bonds_accepted": 0}, {"atoms": "Si2–N1", "group": "NH₃", "length_ang": 1.921, "bond_order": 0.48, "charge": -0.76, "hydrogen_bonds_accepted": 0, "angle_from_the_leaving_atom": 178}, {"atoms": "Si2–F3", "group": "F", "length_ang": 1.682, "bond_order": 0.52, "charge": -0.62, "hydrogen_bonds_accepted": 0, "angle_from_the_leaving_atom": 90}, {"atoms": "Si2–F4", "group": "F", "length_ang": 1.679, "bond_order": 0.51, "charge": -0.62, "hydrogen_bonds_accepted": 0, "angle_from_the_leaving_atom": 91}, {"atoms": "Si2–F8", "group": "F", "length_ang": 1.689, "bond_order": 0.5, "charge": -0.61, "hydrogen_bonds_accepted": 1, "angle_from_the_leaving_atom": 90}, {"atoms": "Si2–O16", "group": "OH₂", "length_ang": 1.792, "bond_order": 0.48, "charge": -0.74, "hydrogen_bonds_accepted": 0, "angle_from_the_leaving_atom": 92}]}, {"point": "intermediate 5", "what": "an adduct", "molecules": "Si₃H₁₂PN₂O₄F₃ + 3 H₂O", "free_energy_at_25_C_kJ_per_mol": {"ωB97M-V": -83.1, "PBE0-D3(BJ)": -74.0, "r²SCAN-D4": -83.6, "LC-ωPBE-D3(BJ)": -86.9, "ωB97M-V in C-PCM": -71.8}, "energy_without_thermal_terms_by_ωB97M-V_kJ_per_mol": -174.1, "centre": "Si2", "centre's_charge": 1.9, "centre's_neighbours": [{"atoms": "Si2–N5", "group": "NH(Si)(Si), which leaves", "length_ang": 1.95, "bond_order": 0.46, "charge": -1.08, "hydrogen_bonds_accepted": 0}, {"atoms": "Si2–N1", "group": "NH₃", "length_ang": 1.906, "bond_order": 0.5, "charge": -0.76, "hydrogen_bonds_accepted": 0, "angle_from_the_leaving_atom": 179}, {"atoms": "Si2–F3", "group": "F", "length_ang": 1.681, "bond_order": 0.53, "charge": -0.63, "hydrogen_bonds_accepted": 0, "angle_from_the_leaving_atom": 90}, {"atoms": "Si2–F4", "group": "F", "length_ang": 1.7, "bond_order": 0.49, "charge": -0.6, "hydrogen_bonds_accepted": 1, "angle_from_the_leaving_atom": 91}, {"atoms": "Si2–F8", "group": "F", "length_ang": 1.701, "bond_order": 0.5, "charge": -0.6, "hydrogen_bonds_accepted": 1, "angle_from_the_leaving_atom": 90}, {"atoms": "Si2–O12", "group": "O(P)", "length_ang": 1.758, "bond_order": 0.51, "charge": -0.98, "hydrogen_bonds_accepted": 0, "angle_from_the_leaving_atom": 86}]}], "ways_into_side_wells": [{"from": "intermediate 1", "to": "an adduct", "point": "saddle 4", "what": "Between the two ends of its descents, Si2–O12 forms, H32 moves from O12 to O14 and H34 moves from O14 to O16.", "unstable_mode_per_cm": "28i", "that_mode_mostly_changes": ["Si2–O12"], "free_energy_at_25_C_kJ_per_mol": {"ωB97M-V": -9.9, "PBE0-D3(BJ)": 0.8, "r²SCAN-D4": -12.2, "LC-ωPBE-D3(BJ)": -6.6, "ωB97M-V in C-PCM": -3.0}, "energy_without_thermal_terms_by_ωB97M-V_kJ_per_mol": -90.7, "centre": "Si2", "centre's_charge": 1.91, "centre's_neighbours": [{"atoms": "Si2–N5", "group": "N(Si)(Si), which leaves", "length_ang": 1.752, "bond_order": 0.72, "charge": -1.32, "hydrogen_bonds_accepted": 0}, {"atoms": "Si2–N1", "group": "NH₃", "length_ang": 1.87, "bond_order": 0.51, "charge": -0.77, "hydrogen_bonds_accepted": 0, "angle_from_the_leaving_atom": 102}, {"atoms": "Si2–F3", "group": "F", "length_ang": 1.67, "bond_order": 0.54, "charge": -0.6, "hydrogen_bonds_accepted": 0, "angle_from_the_leaving_atom": 93}, {"atoms": "Si2–F4", "group": "F", "length_ang": 1.687, "bond_order": 0.54, "charge": -0.58, "hydrogen_bonds_accepted": 1, "angle_from_the_leaving_atom": 162}, {"atoms": "Si2–F8", "group": "F", "length_ang": 1.696, "bond_order": 0.5, "charge": -0.58, "hydrogen_bonds_accepted": 1, "angle_from_the_leaving_atom": 91}, {"atoms": "Si2–O12", "group": "OH(P)", "length_ang": 2.449, "bond_order": 0.15, "charge": -0.84, "hydrogen_bonds_accepted": 0, "angle_from_the_leaving_atom": 83}], "other_changing_bonds": [{"atoms": "O12–H32", "length_ang": 1.05, "bond_order": 0.61}, {"atoms": "O14–H32", "length_ang": 1.471, "bond_order": 0.22}]}, {"from": "intermediate 3", "to": "intermediate 4", "point": "saddle 5", "what": "Between the two ends of its descents, H33 moves from O11 to O16.", "unstable_mode_per_cm": "287i", "that_mode_mostly_changes": ["O16–H33", "O11–H33"], "free_energy_at_25_C_kJ_per_mol": {"ωB97M-V": -71.7, "PBE0-D3(BJ)": -62.6, "r²SCAN-D4": -77.1, "LC-ωPBE-D3(BJ)": -74.8, "ωB97M-V in C-PCM": -64.7}, "energy_without_thermal_terms_by_ωB97M-V_kJ_per_mol": -144.9, "note": "By ωB97M-V, with the thermal terms, it lies under a neighbouring minimum, and so is no barrier from that side.", "centre": "Si2", "centre's_charge": 1.91, "centre's_neighbours": [{"atoms": "Si2–N5", "group": "NH(Si)(Si), which leaves", "length_ang": 1.957, "bond_order": 0.46, "charge": -1.09, "hydrogen_bonds_accepted": 0}, {"atoms": "Si2–N1", "group": "NH₃", "length_ang": 1.928, "bond_order": 0.47, "charge": -0.76, "hydrogen_bonds_accepted": 0, "angle_from_the_leaving_atom": 176}, {"atoms": "Si2–F3", "group": "F", "length_ang": 1.694, "bond_order": 0.51, "charge": -0.62, "hydrogen_bonds_accepted": 0, "angle_from_the_leaving_atom": 89}, {"atoms": "Si2–F4", "group": "F", "length_ang": 1.689, "bond_order": 0.51, "charge": -0.62, "hydrogen_bonds_accepted": 0, "angle_from_the_leaving_atom": 91}, {"atoms": "Si2–F8", "group": "F", "length_ang": 1.699, "bond_order": 0.49, "charge": -0.61, "hydrogen_bonds_accepted": 1, "angle_from_the_leaving_atom": 90}, {"atoms": "Si2–O16", "group": "OH", "length_ang": 1.745, "bond_order": 0.55, "charge": -0.82, "hydrogen_bonds_accepted": 1, "angle_from_the_leaving_atom": 92}], "other_changing_bonds": [{"atoms": "O11–H33", "length_ang": 1.14, "bond_order": 0.48}, {"atoms": "O16–H33", "length_ang": 1.272, "bond_order": 0.35}], "other_imaginary_modes_counted_as_real_per_cm": ["60i"]}], "net_reaction": {"about": "That bond's reaction with the neutral reagent, between separate molecules in the continuum with no explicit water, each at 1 mol/L but for water, which is pure. Against eight measured equilibria, ωB97M-V's net reactions are 28 kJ/mol (109%) too favourable for the four in which HF replaces a borate's OH, and 6 (47%) off on average for the rest. Against the NBS tables (Wagman et al., J. Phys. Chem. Ref. Data 11, Suppl. 2, 1982), ωB97M-V in SMD hydrates a lone HF 14 kJ/mol (43%) too weakly, and a water 4 kJ/mol (16%) too strongly, which by itself makes the side with HF too high.", "smiles": "F + N[Si](F)(F)N([SiH3])[SiH3] >> N[Si](F)(F)F + [SiH3]N[SiH3]", "free_energy_at_25_C_kJ_per_mol": {"ωB97M-V": -66.1, "PBE0-D3(BJ)": -62.6, "r²SCAN-D4": -72.3, "LC-ωPBE-D3(BJ)": -59.6, "CCSD(T)": -68.0, "ωB97M-V in C-PCM": -67.3}, "energy_without_thermal_terms_by_ωB97M-V_kJ_per_mol": -51.6}, "other_saddles_or_held_points": {"about": "These are the structures' own B3LYP-D4 energies, with no thermal terms, above the reactants' complex. None is on the paths above.", "list": [{"between": ["intermediate 5", "an adduct"], "is_a_saddle": true, "energy_kJ_per_mol": -59.1, "changing_bonds_ang": ["N–H 1.38", "O–H 1.15"]}, {"between": ["intermediate 2", "an adduct"], "is_a_saddle": true, "energy_kJ_per_mol": -28.4, "changing_bonds_ang": ["O–H 1.28", "O–H 1.07", "O–H 1.14", "O–H 1.43"]}, {"between": ["an adduct", "an adduct"], "is_a_saddle": true, "energy_kJ_per_mol": -27.6, "changing_bonds_ang": ["O–H 1.20", "O–H 1.23"]}, {"between": ["an adduct", "an adduct"], "is_a_saddle": true, "energy_kJ_per_mol": -24.6, "changing_bonds_ang": ["Si–F 2.42", "F–H 1.07", "O–H 1.30"]}, {"between": ["intermediate 1", "an adduct"], "is_a_saddle": true, "energy_kJ_per_mol": -19.6, "changing_bonds_ang": ["N–H 1.25", "O–H 1.26"]}, {"between": ["an adduct", "an adduct"], "is_a_saddle": true, "energy_kJ_per_mol": -18.8, "changing_bonds_ang": ["Si–O 2.93"]}, {"between": ["intermediate 5", "intermediate 1"], "is_a_saddle": true, "energy_kJ_per_mol": -16.9, "changing_bonds_ang": ["Si–O 2.86"]}, {"between": ["intermediate 4", "an adduct"], "is_a_saddle": true, "energy_kJ_per_mol": -13.8, "changing_bonds_ang": ["Si–O 3.03"]}, {"between": ["an adduct", "an adduct"], "is_a_saddle": true, "energy_kJ_per_mol": -10.8, "changing_bonds_ang": ["Si–F 2.33"]}, {"between": ["an adduct", "an adduct"], "is_a_saddle": true, "energy_kJ_per_mol": -7.3, "changing_bonds_ang": ["Si–O 2.41"]}]}, "starts_in_the_search": 9190, "doubts": ["Some of these results are doubtful; see the notes after them."], "series": ["Si–N(SiH₃)₂, with NH₂ or F on the centre, in which what changes is the number of F groups on the centre", "Si(NH₂)F₂–N(SiH₃)₂ with each etchant"], "structures_ang": {"the separate cluster": ["N 1.735 1.471 -0.707", "Si 0.326 1.342 0.193", "F 0.452 1.795 1.737", "F -0.692 2.445 -0.391", "N -0.315 -0.230 0.157", "Si -1.493 -0.810 1.329", "Si 0.149 -1.332 -1.137", "H 2.007 2.350 -1.144", "H 2.539 0.867 -0.544", "H -1.907 0.328 2.180", "H -2.674 -1.357 0.619", "H -0.908 -1.881 2.170", "H 1.595 -1.646 -1.083", "H -0.629 -2.575 -0.913", "H -0.184 -0.768 -2.466"], "the reactants' complex": ["N 1.948 -0.519 1.794", "Si 2.271 -1.763 0.563", "F 3.303 -1.078 -0.435", "F 3.049 -2.905 1.346", "N 0.902 -2.283 -0.239", "Si 0.540 -1.723 -1.887", "Si -0.212 -3.497 0.423", "F -0.129 -1.534 3.261", "O -1.658 -0.133 2.121", "P -1.337 0.834 1.002", "O -2.127 2.167 1.332", "O -1.985 0.227 -0.311", "O 0.130 1.135 0.777", "O 0.556 2.837 -1.275", "O -1.542 1.597 -2.513", "O -1.531 4.232 -0.176", "H 1.298 0.239 1.392", "H 2.791 -0.073 2.180", "H -0.892 -2.008 -2.116", "H 1.361 -2.478 -2.862", "H 0.837 -0.282 -1.993", "H -1.528 -2.884 0.690", "H 0.389 -4.033 1.661", "H -0.364 -4.570 -0.587", "H 1.394 -0.915 2.587", "H -0.812 -0.906 2.747", "H -1.918 2.960 0.740", "H -1.817 0.740 -1.165", "H 1.474 3.054 -1.491", "H 0.572 2.199 -0.516", "H -1.310 1.024 -3.259", "H -0.707 2.064 -2.270", "H -2.205 4.381 -0.857", "H -0.741 3.896 -0.663"], "held point 1": ["N 1.272 -0.189 1.737", "Si -0.130 -1.167 2.244", "F 0.533 -2.329 3.117", "F -0.965 -0.276 3.257", "N -1.028 -1.779 0.973", "Si -2.658 -1.261 0.517", "Si -0.335 -3.077 -0.020", "F -1.244 1.544 0.779", "O 0.699 0.291 -3.329", "P 0.872 0.821 -1.855", "O 1.933 1.965 -2.098", "O 1.386 -0.229 -0.914", "O -0.472 1.440 -1.431", "O 2.695 3.170 0.088", "O 0.821 2.558 1.980", "O -1.487 -1.117 -3.695", "H 1.190 0.824 2.005", "H 2.164 -0.531 2.119", "H -3.428 -2.507 0.274", "H -2.632 -0.491 -0.744", "H -3.268 -0.495 1.619", "H -0.644 -2.797 -1.438", "H -0.931 -4.375 0.368", "H 1.123 -3.099 0.227", "H -0.836 1.467 -0.333", "H -0.127 -0.271 -3.472", "H 2.235 2.439 -1.253", "H 1.360 -0.185 0.663", "H 2.745 4.130 -0.035", "H 2.015 3.029 0.793", "H -0.065 2.347 1.583", "H 0.654 3.051 2.797", "H -2.119 -0.844 -3.009", "H -1.327 -2.058 -3.514"], "intermediate 1": ["N -1.251 1.226 0.059", "Si -1.715 0.065 1.433", "F -1.411 1.329 2.515", "F -3.292 0.076 1.837", "N -0.542 -0.973 2.158", "Si 0.353 -0.402 3.556", "Si -0.265 -2.579 1.503", "F -2.065 -1.077 0.196", "O 3.502 0.184 -2.066", "P 2.027 0.216 -1.993", "O 1.447 0.399 -0.532", "O 1.382 -1.132 -2.474", "O 1.449 1.389 -2.869", "O 2.396 2.276 0.967", "O -1.236 -1.256 -2.407", "O -1.139 1.392 -3.132", "H -0.308 0.966 -0.294", "H -1.877 1.182 -0.754", "H -0.527 -0.100 4.709", "H 1.177 0.792 3.250", "H 1.277 -1.487 3.965", "H 0.261 -2.543 0.120", "H 0.753 -3.235 2.357", "H -1.488 -3.416 1.538", "H -1.195 2.206 0.356", "H -1.583 -1.307 -1.492", "H 1.867 1.134 0.034", "H 0.375 -1.206 -2.434", "H 3.359 2.384 0.899", "H 2.236 2.037 1.895", "H -1.332 0.436 -2.987", "H -1.646 -1.986 -2.897", "H 0.437 1.424 -2.974", "H -1.423 1.584 -4.039"], "saddle 1": ["N -1.283 1.372 0.375", "Si -0.513 -0.131 1.241", "F -2.018 -0.419 1.891", "F 0.721 0.024 0.092", "N 0.310 0.520 2.614", "Si -0.596 0.862 4.069", "Si 2.031 0.809 2.517", "F -0.253 -1.772 1.189", "O 1.200 1.554 -2.141", "P 0.098 0.950 -3.140", "O 0.126 2.023 -4.322", "O -1.263 1.023 -2.507", "O 0.553 -0.396 -3.648", "O -0.135 -2.468 -2.392", "O 1.525 -3.060 -0.503", "O -1.954 -1.163 -1.126", "H -2.234 1.570 0.700", "H -1.316 1.304 -0.662", "H -1.096 -0.372 4.724", "H -1.757 1.740 3.779", "H 0.299 1.566 5.017", "H 2.517 1.172 3.869", "H 2.355 1.921 1.589", "H 2.758 -0.403 2.066", "H 0.580 -2.712 -1.705", "H 1.221 1.075 -1.286", "H -0.721 2.206 0.580", "H 0.903 1.968 -4.905", "H -0.921 -2.093 -1.858", "H 0.200 -1.640 -2.932", "H -1.899 -0.384 -1.735", "H 1.059 -2.592 0.219", "H -2.885 -1.430 -1.091", "H 2.387 -2.622 -0.576"], "intermediate 2": ["N -1.191 3.145 1.347", "Si -0.040 1.953 0.323", "F 0.032 3.179 -0.828", "F 1.242 2.554 1.242", "N 1.043 0.815 -0.641", "Si 1.034 1.043 -2.384", "Si 2.617 0.442 0.041", "F -1.466 1.301 -0.328", "O -0.724 -3.810 0.369", "P -1.064 -2.320 0.051", "O -1.407 -1.497 1.255", "O -2.244 -2.483 -0.961", "O 0.175 -1.736 -0.713", "O 1.219 -4.164 2.044", "O -2.896 -0.243 -2.053", "O -0.294 0.715 1.714", "H -1.495 2.740 2.237", "H -0.716 4.025 1.568", "H 1.838 2.212 -2.821", "H 1.648 -0.161 -3.001", "H -0.345 1.176 -2.898", "H 3.198 -0.674 -0.749", "H 2.480 -0.009 1.445", "H 3.577 1.571 -0.023", "H 0.406 -0.739 -0.616", "H 0.035 -3.944 1.034", "H -2.040 3.388 0.828", "H 0.443 0.582 2.332", "H 1.067 -3.664 2.863", "H 2.049 -3.809 1.688", "H -2.373 0.394 -1.522", "H -2.537 -0.174 -2.952", "H -0.744 -0.195 1.528", "H -2.528 -1.614 -1.421"], "saddle 2": ["N -1.362 3.508 0.782", "Si -0.089 2.164 0.202", "F 0.033 3.034 -1.233", "F 1.103 3.061 0.987", "N 1.127 0.868 -0.366", "Si 1.291 0.728 -2.128", "Si 2.676 0.817 0.491", "F -1.413 1.264 -0.350", "O -0.381 -3.306 1.687", "P -0.825 -2.011 0.926", "O -1.305 -0.995 1.922", "O -1.965 -2.511 -0.041", "O 0.351 -1.512 0.058", "O 0.468 -5.295 0.236", "O -2.557 -0.723 -1.839", "O -0.381 1.323 1.836", "H -1.716 3.341 1.729", "H -0.947 4.445 0.782", "H -0.035 0.649 -2.772", "H 2.087 1.835 -2.707", "H 2.024 -0.536 -2.394", "H 3.368 -0.426 0.071", "H 2.446 0.761 1.951", "H 3.553 1.961 0.150", "H 0.621 -0.426 -0.074", "H -0.056 -4.072 1.107", "H -2.180 3.547 0.165", "H 0.288 1.436 2.530", "H 1.189 -5.012 -0.351", "H -0.226 -5.614 -0.363", "H -2.132 0.062 -1.437", "H -2.075 -0.870 -2.669", "H -0.768 0.354 1.884", "H -2.213 -1.850 -0.771"], "intermediate 3": ["N 1.896 3.294 1.211", "Si 0.725 2.193 0.158", "F 1.614 2.610 -1.221", "F -0.300 3.513 -0.089", "N -0.406 1.061 -0.996", "Si -2.048 1.754 -1.324", "Si 0.425 0.449 -2.489", "F 1.764 0.864 0.416", "O 1.437 -1.661 1.243", "P -0.070 -1.749 1.733", "O -0.344 -0.547 2.687", "O -0.968 -1.448 0.474", "O -0.300 -3.065 2.374", "O -0.633 -5.173 0.625", "O -0.988 -3.291 -1.290", "O -0.160 1.719 1.579", "H 2.591 3.787 0.641", "H 1.379 4.010 1.732", "H -2.811 0.675 -1.993", "H -1.908 2.900 -2.239", "H -2.689 2.100 -0.044", "H -0.400 -0.687 -2.962", "H 0.408 1.523 -3.499", "H 1.780 -0.022 -2.166", "H -0.473 -4.490 1.320", "H 1.674 -0.777 0.873", "H 2.416 2.746 1.904", "H -0.273 0.394 2.252", "H -0.814 -4.078 -0.708", "H 0.182 -5.697 0.591", "H -0.961 -2.166 -0.270", "H -0.224 -3.228 -1.885", "H -0.922 2.276 1.790", "H -0.599 0.212 -0.429"], "saddle 3": ["N 2.631 2.087 -1.081", "Si 1.774 1.855 0.595", "F 2.459 3.051 1.449", "F 0.530 2.748 -0.079", "N 0.361 -0.211 -1.341", "Si -0.697 0.700 -2.380", "Si 1.291 -1.605 -1.802", "F 2.931 0.690 0.870", "O 0.744 -1.334 2.644", "P -0.573 -2.131 2.327", "O -1.819 -1.249 2.737", "O -0.595 -2.238 0.757", "O -0.595 -3.421 3.048", "O -2.019 1.126 1.553", "O -2.793 -1.841 -0.557", "O 0.704 0.992 1.538", "H 2.307 1.384 -1.756", "H 2.431 3.002 -1.500", "H 0.034 1.817 -3.030", "H -1.813 1.241 -1.570", "H -1.248 -0.154 -3.467", "H 2.028 -1.244 -3.041", "H 2.256 -1.939 -0.730", "H 0.467 -2.806 -2.100", "H -2.432 1.128 0.673", "H 0.804 -0.420 2.198", "H 3.649 1.983 -1.019", "H -1.915 -0.363 2.277", "H -3.154 -0.972 -0.318", "H -2.496 1.798 2.066", "H -1.486 -2.124 0.287", "H -3.507 -2.469 -0.361", "H -0.251 1.230 1.505", "H -0.007 -0.311 -0.392"], "the products' complex": ["N -1.640 1.983 3.264", "Si -0.227 1.568 2.013", "F 1.064 1.247 0.974", "F 0.544 0.825 3.240", "N 1.523 0.203 -2.126", "Si 1.999 -0.712 -3.549", "Si 1.190 1.929 -2.186", "F 0.017 3.169 1.867", "O -2.252 -2.639 -0.269", "P -0.778 -2.357 -0.704", "O -0.745 -0.807 -1.055", "O -0.354 -3.214 -1.833", "O 0.066 -2.529 0.614", "O 2.283 -1.177 0.674", "O -3.077 -1.251 1.752", "O -1.343 0.779 1.106", "H -2.073 1.137 3.652", "H -1.312 2.535 4.064", "H 3.141 -0.083 -4.262", "H 0.843 -0.769 -4.473", "H 2.385 -2.070 -3.108", "H -0.095 2.247 -1.524", "H 1.087 2.285 -3.623", "H 2.284 2.703 -1.555", "H 2.938 -1.453 1.333", "H -2.606 -2.112 0.532", "H -2.396 2.522 2.827", "H 0.107 -0.471 -1.507", "H 1.989 -0.283 0.944", "H 0.957 -2.042 0.645", "H -2.545 -0.430 1.628", "H -4.003 -0.977 1.661", "H -1.047 0.312 0.291", "H 2.074 -0.070 -1.304"], "intermediate 4": ["N -1.444 2.889 0.490", "Si -0.181 1.577 -0.122", "F 0.004 2.486 -1.525", "F 1.047 2.414 0.660", "N 1.082 0.275 -0.807", "Si 1.191 0.217 -2.616", "Si 2.710 0.303 -0.015", "F -1.459 0.695 -0.786", "O -0.626 -3.978 1.495", "P -0.877 -2.696 0.565", "O -1.431 -1.636 1.491", "O -2.009 -3.229 -0.420", "O 0.358 -2.319 -0.203", "O 0.875 1.122 3.598", "O -2.532 -1.395 -2.247", "O -0.417 0.632 1.383", "H -1.871 2.637 1.388", "H -1.010 3.808 0.616", "H -0.154 0.262 -3.211", "H 2.053 1.325 -3.068", "H 1.838 -1.076 -2.934", "H 3.435 -0.870 -0.555", "H 2.547 0.164 1.441", "H 3.418 1.537 -0.403", "H 0.710 -0.681 -0.546", "H -0.224 -4.734 1.035", "H -2.214 3.016 -0.176", "H 0.110 0.818 2.221", "H 0.511 0.609 4.338", "H 1.801 0.840 3.532", "H -2.147 -0.603 -1.822", "H -2.017 -1.514 -3.061", "H -0.858 -0.320 1.419", "H -2.219 -2.576 -1.158"], "intermediate 5": ["N 0.253 2.507 0.557", "Si -0.406 1.181 -0.645", "F -0.561 2.332 -1.860", "F 1.193 0.882 -1.136", "N -1.061 -0.182 -1.874", "Si 0.231 -0.845 -2.978", "Si -2.016 -1.525 -1.090", "F -1.999 1.506 -0.145", "O -0.919 -0.750 2.890", "P 0.291 -0.506 1.922", "O 0.884 -1.950 1.793", "O -0.304 -0.105 0.549", "O 1.274 0.507 2.419", "O -2.869 0.886 2.391", "O 3.394 0.645 0.612", "O 3.060 -2.062 0.411", "H -0.497 3.085 0.949", "H 0.757 2.081 1.352", "H -0.479 -1.797 -3.865", "H 0.799 0.255 -3.774", "H 1.216 -1.575 -2.164", "H -2.859 -1.028 0.005", "H -2.870 -2.055 -2.178", "H -1.055 -2.560 -0.670", "H 2.838 -2.265 -0.512", "H -1.710 -0.125 2.741", "H 0.906 3.144 0.092", "H 2.833 0.875 -0.150", "H 3.303 -1.100 0.414", "H -3.734 0.447 2.366", "H 2.755 0.672 1.361", "H -1.719 0.320 -2.488", "H 1.744 -2.021 1.243", "H -2.673 1.127 1.461"], "saddle 4": ["N 0.006 2.081 -2.829", "Si 0.215 0.868 -1.421", "F 1.793 1.311 -1.103", "F 0.838 -0.373 -2.379", "N -0.402 1.768 -0.052", "Si -2.118 1.790 0.266", "Si 0.715 2.616 0.988", "F -1.296 0.142 -1.678", "O 0.078 -3.329 -0.054", "P 1.233 -2.304 0.211", "O 2.158 -2.236 -1.067", "O 0.580 -0.868 0.268", "O 2.016 -2.701 1.403", "O -0.526 -0.344 2.469", "O -1.692 -2.590 -1.779", "O 1.153 -1.907 3.881", "H 0.475 2.974 -2.634", "H -0.980 2.304 -3.010", "H -2.885 2.264 -0.914", "H -2.370 2.747 1.372", "H -2.666 0.477 0.681", "H -0.064 3.245 2.083", "H 1.431 3.704 0.275", "H 1.722 1.726 1.614", "H 1.558 -2.229 3.040", "H -0.613 -3.057 -0.757", "H 0.394 1.734 -3.716", "H -1.496 -2.916 -2.672", "H -1.598 -1.617 -1.834", "H -1.423 -0.710 2.516", "H 1.806 -1.641 -1.769", "H 0.082 -0.634 1.162", "H 1.857 -1.416 4.333", "H 0.020 -0.879 3.107"], "saddle 5": ["N -1.460 2.880 0.497", "Si -0.188 1.561 -0.102", "F 0.005 2.492 -1.505", "F 1.053 2.417 0.660", "N 1.098 0.280 -0.834", "Si 1.201 0.259 -2.640", "Si 2.719 0.316 -0.033", "F -1.460 0.699 -0.828", "O -0.678 -3.939 1.550", "P -0.871 -2.701 0.568", "O -1.407 -1.598 1.498", "O -2.031 -3.190 -0.385", "O 0.366 -2.337 -0.183", "O 0.923 1.135 3.620", "O -2.497 -1.412 -2.234", "O -0.423 0.599 1.334", "H -1.907 2.613 1.379", "H -1.021 3.793 0.650", "H -0.144 0.302 -3.235", "H 2.056 1.380 -3.076", "H 1.857 -1.022 -2.989", "H 3.458 -0.852 -0.570", "H 2.555 0.172 1.422", "H 3.425 1.552 -0.417", "H 0.729 -0.671 -0.578", "H -0.347 -4.748 1.121", "H -2.211 3.025 -0.185", "H 0.105 0.812 2.144", "H 0.523 0.670 4.372", "H 1.824 0.778 3.563", "H -2.117 -0.610 -1.818", "H -1.968 -1.552 -3.035", "H -0.941 -0.561 1.410", "H -2.223 -2.544 -1.144"]}, "notes_on_the_results": {"doubts": ["For intermediate 2: a further imaginary mode of 113i cm⁻¹ remained, though it was pushed along that mode and relaxed again.", "For saddle 4: the surface is so flat that the vibrations don't confirm it as a saddle.", "A side branch leads to intermediate 5, with another of the molecules bound to the centre. By a scan on the learned potential, with ωB97M-V's energy at its top, breaking the named bond from there, or one like it, is easier than returning to the path. That rival reaction may well be the main one, and the barrier leaves its branch out.", "The highest point of the climb is the reactants' complex, and no saddle, so the barrier is only a rough one."]}, "run_times": ["search by a learned potential (OrbMol-v2) plus a model of solvation (34 atoms): 680 s on 32 vCPUs (Intel Xeon).", "convergence of saddles, with the descents to their ends, by B3LYP-D4 in C-PCM water, in PySCF, 16 runs (34 atoms): 474 to 2,970 s each on 16 vCPUs (AMD EPYC, Intel Xeon).", "relaxation of the lowest candidates by B3LYP-D4 in C-PCM water, in PySCF, 9 runs (34 atoms): 189 to 1,663 s each on 16 vCPUs (AMD EPYC, Intel Xeon).", "vibrations by B3LYP-D4 in C-PCM water, in PySCF, 13 runs (34 atoms): 1,337 to 2,403 s each on 32 vCPUs (AMD EPYC, Intel Xeon).", "def2-TZVPD single points in PySCF, in four functionals in SMD water, and in ωB97M-V also in C-PCM and a vacuum, 18 runs (34 atoms): 1,036 to 1,543 s each on 8 vCPUs (AMD EPYC, Intel Xeon).", "search by a learned potential (OrbMol-v2) plus a model of solvation, 3 runs (15 to 19 atoms): 185 to 689 s each on 16 vCPUs (AMD EPYC, Intel Xeon).", "relaxation of the lowest candidates by B3LYP-D4 in C-PCM water, in PySCF, 4 runs (2 to 15 atoms): 12 to 172 s each on 4 vCPUs (AMD EPYC).", "vibrations by B3LYP-D4 in C-PCM water, in PySCF, 3 runs (15 to 19 atoms): 190 to 307 s each on 16 vCPUs (AMD EPYC, Intel Xeon).", "relaxation of the lowest candidates by B3LYP-D4 in C-PCM water, in PySCF, 2 runs (19 atoms): 194 to 320 s each on 8 vCPUs (AMD EPYC, Intel Xeon).", "def2-TZVPD single points in PySCF, in four functionals in SMD water, and in ωB97M-V also in C-PCM and a vacuum, 6 runs (2 to 19 atoms): 11 to 429 s each on 4 vCPUs (AMD EPYC).", "search by a learned potential (OrbMol-v2) plus a model of solvation, 3 runs (2 to 10 atoms): 11 to 133 s each on 4 vCPUs (AMD EPYC).", "vibrations by B3LYP-D4 in C-PCM water, in PySCF, 3 runs (2 to 10 atoms): 7 to 86 s each on 4 vCPUs (AMD EPYC)."]}